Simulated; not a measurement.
{"formula": "Nb3VS6", "space_group": "P6_322", "property": "dilute substitutional solute", "of": {"solute": "Mn"}, "method": {"name": "r²SCAN supercell, relaxed in a fixed cell and corrected for its strain", "program": "dft", "known_error": "In pure non-magnetic metals, plain r²SCAN missed 22 measured heats of solution by 0.13 eV on average and up to 0.5, 32 changes of volume by 0.6 Å³ and up to 3.8, with transition metals' the worst, and 18 bindings with a vacancy by 0.07 eV and up to 0.2, and all three heats at saturation were 0.3 to 0.7 eV too high; no compound was checked; no magnet was checked in this functional."}, "notes": ["One atom of Mn took the place of one of V or Nb or S in an antiferromagnetic supercell of 60 atoms that repeats every 10.0 Å, and the atoms were relaxed in the fixed cell. Each of four unlike sites was calculated.", "An element's sites are numbered in the order in which the structure lists them.", "The remaining notes are on the crystal's structure and ground state.", "r²SCAN can give a metal moments that are too large, or that the real one lacks, and can choose the wrong order."], "caution": "Some of these results are doubtful; see the notes after them.", "structure": {"cell": {"a": 5.8, "c": 12.218}, "sites": [["Nb", "2a", 0, 0, 0], ["Nb", "4f", "1/3", "2/3", 0.5024], ["V", "2c", "1/3", "2/3", 0.25], ["S", "12i", 0.0032, 0.3346, 0.372]], "relaxed_in": "r²SCAN", "starting_structure": "a calculated one from the Materials Project"}, "values": {"replaces": "V", "heat_of_solution_from_its_element_eV": -2.04, "chemical_potential_of_the_replaced_atom_for_that_heat_from_its_element_eV": -2.85, "heat_of_solution_at_saturation_eV": -0.06, "change_of_volume_Å3_per_solute_atom": 3.4, "solute_moment_μB": 4.1}, "ground_state": {"method": "r²SCAN", "program": "dft", "energy_above_hull_meV_per_atom": 0, "magnetic_order": "antiferromagnetic", "kind_of_order_is_decided_in_this_method": false}, "notes_on_the_results": {"notes": ["Its heat of solution on V is −2.04 eV, counted from antiferromagnetic δ-Mn (space group Im-3m, lower in r²SCAN than its usual form), so dissolving it gives off heat. That is for the growth of the host that favours the solute most, with a chemical potential, counted from the element at 0 K, of −2.85 eV for V, in equilibrium with solid Nb₄VS₈ from the Materials Project. The heat would be −0.74 eV on Nb1, −0.62 eV on Nb2 and 1.46 eV on S, in the growth that favours each. So those differences needn't be site preferences. The Mn prefers the site of V to that of Nb1 by 2.52 eV where the host is grown poorest in V, the site of V to that of Nb1 by 1.29 eV where it is poorest in Nb, and the site of V to that of S by 1.06 eV where it is poorest in S. At saturation the heat on V is −0.06 eV, with chemical potentials, counted from the elements at 0 K, of −1.90 eV for Mn and −2.77 eV for V, in equilibrium with solid MnNb₃S₆ from the Materials Project. With little or no cost even then, it may dissolve far beyond the dilute limit, or form a compound that isn't listed.", "With the Mn on V, relaxing moves the nearest atoms: 6 S by 0.04 Å outwards. The Mn stays on the site, and as nearest neighbours has 6 S at 2.47 Å. By the cell's stress and the host's bulk modulus, each atom of Mn would swell the crystal by 3.4 Å³, or 19% of a mean atom's volume. The Mn has a moment of 4.06 μB. A real solute's may fluctuate or be screened, which this calculation can't show, and its size and heat depend on it. The cell has a net moment of 6.70 μB, along the solute's.", "On Nb1 the Mn would change the volume by +2.6 Å³, has a moment of 3.81 μB, and has 6 S at 2.50 Å. On Nb2 it would change the volume by +1.7 Å³, has a moment of 3.79 μB, and has 6 S at 2.51 Å. On S it would change the volume by −2.1 Å³, ends 1.13 Å off the site, has a moment of 4.06 μB, and has 4 S at 2.54 to 3.00 Å, 1 V at 2.64 Å and 1 Nb at 2.83 Å.", "No site between the atoms was calculated. Each cell was relaxed again after the Mn had been pushed 0.3 Å off its place, so that no symmetry could hold it. That gained no more than 0.02 eV. A lower form may still have been missed. Zero-point motion and the entropy of vibrations are left out.", "Only the neutral solute was calculated. The host's bands only touch or overlap slightly, so the real crystal may have a gap, and a charged solute may then cost less.", "The remaining notes are on the crystal's structure and ground state.", "The magnetic order is undecided, since the lowest states are too close to rank with confidence.", "The ground state's bands, in r²SCAN, touch or overlap only slightly, and that functional can close a real gap."]}, "run_times": {"this_property": ["Choice of a supercell: 3 s on 16 vCPUs (AMD EPYC).", "r²SCAN single point, 15 runs (spin-polarised): from 37 s (60 atoms, 3×3×3 k-mesh) to 9.8 min (60 atoms, 180 k-points) on 16 vCPUs (AMD EPYC), summing to 30 min.", "r²SCAN relaxation in a fixed cell, 12 runs (60 atoms, 3×3×3 k-mesh, spin-polarised): from 60 s (4 steps) to 8.3 min (12 steps) on 16 vCPUs (AMD EPYC), summing to 30 min.", "Together these used 16 vCPU-hours.", "Its runs, timed or not, include those on the perfect crystal, but not any shared ones behind its elements' energies and its competing phases."]}}